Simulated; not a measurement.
{"formula": "Mg2Pd8Se", "space_group": "Immm", "property": "relaxed structure and formation energy", "method": {"name": "r²SCAN", "program": "dft", "known_error": "On alloys and other crystals with few anions or none in our tests, it missed measured formation enthalpies by 0.05 eV per atom and volumes by 1.5% on average. Its competing phases and elements may have used any of our builds. Put on one zero, their energies agreed within 0.13 meV per atom in nine of ten, but about one magnetic run in fifty ended in another state."}, "notes": ["A learned potential took the relaxation's first steps, and DFT finished it. No distortion of lower symmetry was looked for, except any that an order of spins or orbitals brings, so the crystal may be unstable against one.", "The hull is built from a list of measured and predicted phases of these elements, in the same method. Most of those were relaxed by a learned potential and then loosely by DFT, which in a few left the potential's cell as it was.", "In our tests the cohesive energies of 22 transition metals missed by 0.4 eV per atom on average, and a compound carries its elements' errors in proportion.", "The states at the Fermi level are averaged over about 0.1 eV.", "A label such as Pd1 counts that element's sites, in the structure's order.", "The formation energy is relative to hcp Mg, fcc Pd (ferromagnetic in r²SCAN, unlike the real metal; the moments lower that metal by about 10 meV per Pd atom) and trigonal Se.", "Our list of phases has no other structure of this formula, so none was compared."], "values": {"formation_energy_eV_per_atom": -0.391, "energy_above_hull_meV_per_atom": 70, "cohesive_energy_eV_per_atom": 3.91, "band_gap_eV": 0.0, "states_at_fermi_level_per_eV_per_atom": 0.33, "unenhanced_sommerfeld_coefficient_mJ_per_K2_per_mol_of_atoms": 0.79, "density_g_per_cm3": 9.36, "volume_Å3_per_atom": 15.79, "magnetic_order": "none", "dimensions_of_bonding": 3, "is_polar": false, "nearest_neighbours_Å": {"Pd–Se": 2.41, "Mg–Pd": 2.71, "Pd–Pd": 2.71}, "neighbours": {"Mg": "12 Pd at 2.71 to 2.91 Å [anticuboctahedron]", "Pd1": "2 Se at 2.68 Å, 8 Pd (1 at 2.77, 3 at 2.91 and 4 at 2.94 Å) and 2 Mg at 2.91 Å", "Pd2": "8 Pd (2 at 2.74, 4 at 2.77 and 2 at 2.91 Å) and 4 Mg (2 at 2.83 and 2 at 2.84 Å) [anticuboctahedron]", "Pd3": "1 Se at 2.41 Å, 3 Mg (2 at 2.71 and 1 at 2.77 Å) and 7 Pd at 2.71 to 2.96 Å", "Se": "8 Pd (4 at 2.41 and 4 at 2.68 Å)"}, "shortest_distances_of_other_pairs_Å": {"Mg–Mg": 3.99}, "lowest_mixture_of_other_formulas": [{"formula": "MgPd7", "space_group": "Fm-3m", "share_of_atoms": 0.727, "formation_energy_eV_per_atom": -0.263, "structure_is_by_analogy": true}, {"formula": "MgSe", "space_group": "P6_3mc", "share_of_atoms": 0.145, "formation_energy_eV_per_atom": -1.473, "structure_is_from": "the Materials Project"}, {"formula": "MgPd5Se", "space_group": "P4/mmm", "share_of_atoms": 0.127, "formation_energy_eV_per_atom": -0.435, "structure_is_by_analogy": true}], "energy_above_that_mixture_meV_per_atom": 70}, "structure": {"cell": {"a": 4.504, "b": 5.675, "c": 13.592}, "sites": [["Mg", "4i", 0, 0, 0.1884], ["Pd", "4g", 0, 0.2438, 0], ["Pd", "4j", 0.5, 0, 0.3148], ["Pd", "8l", 0, 0.2611, 0.3605], ["Se", "2c", 0.5, 0.5, 0]], "relaxed_in": "r²SCAN", "before_relaxation": {"source": "a calculated one from the Alexandria database", "space_group": "Immm", "cell": {"a": 4.544, "b": 5.739, "c": 13.683}, "sites": [["Mg", "4i", 0, 0, 0.188], ["Pd", "4g", 0, 0.2441, 0], ["Pd", "4j", 0.5, 0, 0.3155], ["Pd", "8l", 0, 0.261, 0.3602], ["Se", "2c", 0.5, 0.5, 0]]}}, "notes_on_the_results": {"notes": ["The MgSe in the mixture lies 11 meV per atom below a measured form, which is in space group Fm-3m (COD 9008673).", "No lower state came from starting with parallel spins."]}, "run_times": {"relaxation_and_ground_state": ["The learned potential PET-MAD, first guess at the structure, which DFT may not use (11 atoms): 12 s on 4 vCPUs (Intel Xeon).", "r²SCAN single point, 5 runs (11 atoms): from 10 s (48 k-points, spin-polarised) to 37 s (540 k-points) on 4 vCPUs (AMD EPYC), summing to 1.8 min.", "r²SCAN relaxation (11 atoms, 240 k-points, 5 steps): 15 s on 16 vCPUs (AMD EPYC).", "r²SCAN single point with band energies (11 atoms, 240 k-points, bands at 220 k-points): 19 s on 16 vCPUs (AMD EPYC).", "Together these used 17 vCPU-minutes."]}}